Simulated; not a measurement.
{"series": "On the (110) face of a rutile difluoride, GaCl₃ hands one Cl to a metal atom, and leaves with one of the surface's halogen atoms", "what_changes": "the compound", "about": "These values are gathered from the members' own records, and the series may have further members that aren't given here. A pair of members is compared in the methods that have both. The methods disagree on it if two put it in opposite orders, each by more than any stated margin, and it's otherwise too close to tell if one is within that margin. Signs are counted likewise. A percentage is null where the mean size is within the margin. Agreement between methods doesn't show that they're right.", "quantities": [{"quantity": "the largest rise on the whole way from the reactants to the products, any desorption included, in eV", "methods_and_checks": ["A model of a step in thermal atomic layer etching. Materials and reagents are varied systematically, so this pair needn't be a known or workable etch. A star marks what is bound to the surface. Each gas is the one written molecule, though some would condense or form dimers, as those of Al and Ga do strongly. Plane-wave PAW DFT on slabs in the DFT code, with no zero-point terms. A learned potential proposed the structures, r²SCAN+rVV10 converged them, and any other method is a single point on those. This sort missed our check against the temperatures at which chlorosilanes begin to exchange Cl for F on fluoride powders, which tests only an order. Over 14 cases, the path's highest point over the free reagent in r²SCAN+rVV10 put 16 of 22 like pairs (73%) in the measured order, where the mark was 75% and chance gives 50%. No other reagent or sort of surface was tested. Si(CH₃)₄, which doesn't react, lay above SiCl₄ on 5 of the 5 fluorides that have both values, where the mark was 5 of 6. No single step's measured barrier was found. RPBE has no dispersion term, so can put a state that dispersion binds, as it does a large adsorbed molecule, far too high. The methods' agreement is therefore also counted without it. A search with twice the effort and another seed led DFT to a highest saddle or a product over 0.1 eV lower in 8 of 28 repeated cases (by up to 1.19 eV), and to another sort of outcome in 3. On bare oxides alone, it found a lower one in 4 of 7. "], "members": [{"member": "MgF₂", "note": "F* + GaCl₃ → Cl* + GaFCl₂. Ga goes to a bridging F that isn't bonded to that Mg atom. Once the gas had left, the ligand moved to another atom. No saddle was found on its path.", "r²SCAN+rVV10": 2.54, "HSE06-D3(BJ)": 2.42, "rev-vdW-DF2": 2.14, "RPBE": 1.1, "ωB97M-V": 2.46}, {"member": "ZnF₂", "note": "F* + GaCl₃ → Cl* + GaFCl₂. Ga goes to a bridging F that isn't bonded to that Zn atom. In r²SCAN+rVV10 it is the leaving molecule's desorption (with any later settling of the surface), after the exchange, from the most strongly bound state that a separate search found, into which no path was calculated. Along the path alone it's 2.25 eV. No saddle was found on its path.", "r²SCAN+rVV10": 2.55, "HSE06-D3(BJ)": 2.28, "rev-vdW-DF2": 1.89, "RPBE": 0.7, "ωB97M-V": 2.38}], "agreement": {"margin": 0.03, "all methods but RPBE": {"on_each_member's_sign": {"agree": 2, "disagree": 0}, "on_each_pair's_order": {"agree": 0, "disagree": 0, "too_close_to_tell": 1}}, "all methods": {"on_each_member's_sign": {"agree": 2, "disagree": 0}, "on_each_pair's_order": {"agree": 0, "disagree": 0, "too_close_to_tell": 1}}, "HSE06-D3(BJ) against r²SCAN+rVV10": {"on_each_member's_sign": {"agree": 2, "disagree": 0}, "on_each_pair's_order": {"agree": 0, "disagree": 0, "too_close_to_tell": 1}, "mean_difference": -0.195, "mean_absolute_difference_as_percent_of_the_mean_size": 7.7, "mean_absolute_difference_in_changes_between_members_as_percent_of_their_mean_size": null}, "rev-vdW-DF2 against r²SCAN+rVV10": {"on_each_member's_sign": {"agree": 2, "disagree": 0}, "on_each_pair's_order": {"agree": 0, "disagree": 0, "too_close_to_tell": 1}, "mean_difference": -0.53, "mean_absolute_difference_as_percent_of_the_mean_size": 20.8, "mean_absolute_difference_in_changes_between_members_as_percent_of_their_mean_size": null}, "ωB97M-V against r²SCAN+rVV10": {"on_each_member's_sign": {"agree": 2, "disagree": 0}, "on_each_pair's_order": {"agree": 0, "disagree": 0, "too_close_to_tell": 1}, "mean_difference": -0.125, "mean_absolute_difference_as_percent_of_the_mean_size": 4.9, "mean_absolute_difference_in_changes_between_members_as_percent_of_their_mean_size": null}, "RPBE against r²SCAN+rVV10": {"on_each_member's_sign": {"agree": 2, "disagree": 0}, "on_each_pair's_order": {"agree": 0, "disagree": 0, "too_close_to_tell": 1}, "mean_difference": -1.65, "mean_absolute_difference_as_percent_of_the_mean_size": 64.6, "mean_absolute_difference_in_changes_between_members_as_percent_of_their_mean_size": null}}}, {"quantity": "the adsorption energy, in eV", "methods_and_checks": ["A model of a step in thermal atomic layer etching. Materials and reagents are varied systematically, so this pair needn't be a known or workable etch. A star marks what is bound to the surface. Each gas is the one written molecule, though some would condense or form dimers, as those of Al and Ga do strongly. Plane-wave PAW DFT on slabs in the DFT code, with no zero-point terms. A learned potential proposed the structures, r²SCAN+rVV10 converged them, and any other method is a single point on those. This sort missed our check against the temperatures at which chlorosilanes begin to exchange Cl for F on fluoride powders, which tests only an order. Over 14 cases, the path's highest point over the free reagent in r²SCAN+rVV10 put 16 of 22 like pairs (73%) in the measured order, where the mark was 75% and chance gives 50%. No other reagent or sort of surface was tested. Si(CH₃)₄, which doesn't react, lay above SiCl₄ on 5 of the 5 fluorides that have both values, where the mark was 5 of 6. No single step's measured barrier was found. RPBE has no dispersion term, so can put a state that dispersion binds, as it does a large adsorbed molecule, far too high. The methods' agreement is therefore also counted without it. A search with twice the effort and another seed led DFT to a highest saddle or a product over 0.1 eV lower in 8 of 28 repeated cases (by up to 1.19 eV), and to another sort of outcome in 3. On bare oxides alone, it found a lower one in 4 of 7. "], "members": [{"member": "MgF₂", "note": "F* + GaCl₃ → Cl* + GaFCl₂. The gas is bound as an adduct, by its Ga to the surface's F. Once the gas had left, the ligand moved to another atom.", "r²SCAN+rVV10": -1.84, "HSE06-D3(BJ)": -1.76, "rev-vdW-DF2": -1.39, "RPBE": -0.25, "ωB97M-V": -1.77}, {"member": "ZnF₂", "note": "F* + GaCl₃ → Cl* + GaFCl₂. The gas is bound as an adduct, by its Ga to the surface's F.", "r²SCAN+rVV10": -2.16, "HSE06-D3(BJ)": -1.91, "rev-vdW-DF2": -1.63, "RPBE": -0.3, "ωB97M-V": -2.04}], "agreement": {"margin": 0.03, "all methods but RPBE": {"on_each_member's_sign": {"agree": 2, "disagree": 0}, "on_each_pair's_order": {"agree": 1, "disagree": 0}}, "all methods": {"on_each_member's_sign": {"agree": 2, "disagree": 0}, "on_each_pair's_order": {"agree": 1, "disagree": 0}}, "HSE06-D3(BJ) against r²SCAN+rVV10": {"on_each_member's_sign": {"agree": 2, "disagree": 0}, "on_each_pair's_order": {"agree": 1, "disagree": 0}, "mean_difference": 0.165, "mean_absolute_difference_as_percent_of_the_mean_size": 8.3, "mean_absolute_difference_in_changes_between_members_as_percent_of_their_mean_size": 53.1}, "rev-vdW-DF2 against r²SCAN+rVV10": {"on_each_member's_sign": {"agree": 2, "disagree": 0}, "on_each_pair's_order": {"agree": 1, "disagree": 0}, "mean_difference": 0.49, "mean_absolute_difference_as_percent_of_the_mean_size": 24.5, "mean_absolute_difference_in_changes_between_members_as_percent_of_their_mean_size": 25.0}, "ωB97M-V against r²SCAN+rVV10": {"on_each_member's_sign": {"agree": 2, "disagree": 0}, "on_each_pair's_order": {"agree": 1, "disagree": 0}, "mean_difference": 0.095, "mean_absolute_difference_as_percent_of_the_mean_size": 4.8, "mean_absolute_difference_in_changes_between_members_as_percent_of_their_mean_size": 15.6}, "RPBE against r²SCAN+rVV10": {"on_each_member's_sign": {"agree": 2, "disagree": 0}, "on_each_pair's_order": {"agree": 1, "disagree": 0}, "mean_difference": 1.73, "mean_absolute_difference_as_percent_of_the_mean_size": 86.2, "mean_absolute_difference_in_changes_between_members_as_percent_of_their_mean_size": 84.4}}}, {"quantity": "the reaction energy, in eV", "methods_and_checks": ["A model of a step in thermal atomic layer etching. Materials and reagents are varied systematically, so this pair needn't be a known or workable etch. A star marks what is bound to the surface. Each gas is the one written molecule, though some would condense or form dimers, as those of Al and Ga do strongly. Plane-wave PAW DFT on slabs in the DFT code, with no zero-point terms. A learned potential proposed the structures, r²SCAN+rVV10 converged them, and any other method is a single point on those. This sort missed our check against the temperatures at which chlorosilanes begin to exchange Cl for F on fluoride powders, which tests only an order. Over 14 cases, the path's highest point over the free reagent in r²SCAN+rVV10 put 16 of 22 like pairs (73%) in the measured order, where the mark was 75% and chance gives 50%. No other reagent or sort of surface was tested. Si(CH₃)₄, which doesn't react, lay above SiCl₄ on 5 of the 5 fluorides that have both values, where the mark was 5 of 6. No single step's measured barrier was found. RPBE has no dispersion term, so can put a state that dispersion binds, as it does a large adsorbed molecule, far too high. The methods' agreement is therefore also counted without it. A search with twice the effort and another seed led DFT to a highest saddle or a product over 0.1 eV lower in 8 of 28 repeated cases (by up to 1.19 eV), and to another sort of outcome in 3. On bare oxides alone, it found a lower one in 4 of 7. "], "members": [{"member": "MgF₂", "note": "F* + GaCl₃ → Cl* + GaFCl₂. Once the gas had left, the ligand moved to another atom. A first search with the ligand held on the reacting atom put it 0.5 eV higher in r²SCAN+rVV10.", "r²SCAN+rVV10": 0.7, "HSE06-D3(BJ)": 0.65, "rev-vdW-DF2": 0.75, "RPBE": 0.85, "ωB97M-V": 0.69}, {"member": "ZnF₂", "note": "F* + GaCl₃ → Cl* + GaFCl₂.", "r²SCAN+rVV10": 0.1, "HSE06-D3(BJ)": 0.13, "rev-vdW-DF2": 0.05, "RPBE": 0.25, "ωB97M-V": 0.07}], "agreement": {"margin": 0.03, "all methods but RPBE": {"on_each_member's_sign": {"agree": 2, "disagree": 0}, "on_each_pair's_order": {"agree": 1, "disagree": 0}}, "all methods": {"on_each_member's_sign": {"agree": 2, "disagree": 0}, "on_each_pair's_order": {"agree": 1, "disagree": 0}}, "HSE06-D3(BJ) against r²SCAN+rVV10": {"on_each_member's_sign": {"agree": 2, "disagree": 0}, "on_each_pair's_order": {"agree": 1, "disagree": 0}, "mean_difference": -0.01, "mean_absolute_difference_as_percent_of_the_mean_size": 10.0, "mean_absolute_difference_in_changes_between_members_as_percent_of_their_mean_size": 13.3}, "rev-vdW-DF2 against r²SCAN+rVV10": {"on_each_member's_sign": {"agree": 2, "disagree": 0}, "on_each_pair's_order": {"agree": 1, "disagree": 0}, "mean_difference": 0.0, "mean_absolute_difference_as_percent_of_the_mean_size": 12.5, "mean_absolute_difference_in_changes_between_members_as_percent_of_their_mean_size": 16.7}, "ωB97M-V against r²SCAN+rVV10": {"on_each_member's_sign": {"agree": 2, "disagree": 0}, "on_each_pair's_order": {"agree": 1, "disagree": 0}, "mean_difference": -0.02, "mean_absolute_difference_as_percent_of_the_mean_size": 5.0, "mean_absolute_difference_in_changes_between_members_as_percent_of_their_mean_size": 3.3}, "RPBE against r²SCAN+rVV10": {"on_each_member's_sign": {"agree": 2, "disagree": 0}, "on_each_pair's_order": {"agree": 1, "disagree": 0}, "mean_difference": 0.15, "mean_absolute_difference_as_percent_of_the_mean_size": 37.5, "mean_absolute_difference_in_changes_between_members_as_percent_of_their_mean_size": 0.0}}}]}